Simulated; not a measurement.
{"formula": "FeSi4P4", "space_group": "P1", "property": "point defect", "of": {"defect": "P vacancy", "site": ["P", "1a", 0.7637, 0.6423, 0.5646]}, "method": {"name": "HSE06 supercell at one k-point, with the atoms held where r²SCAN left them after a search in PBEsol, and corrected for its size", "program": "VASP 6.6.1, with our DFT code for the band gap and the permittivities, and pydefect 0.10.1 for the correction"}, "notes": ["Each charge's spin was chosen at a k-point that splits degenerate levels, and in PBEsol unless another came close there, so a higher one may be the true one.", "The remaining notes are on the crystal's structure and ground state.", "The gap in r²SCAN is typically 20 to 30% too narrow, by our tests."], "caution": "Some of these results are doubtful; see the notes after them.", "values": {"host_band_gap_eV": 1.87, "further_charges_may_be_stable": true}, "structure": {"cell": {"a": 4.873, "b": 5.545, "c": 6.06, "alpha": 85.34, "beta": 68.37, "gamma": 70.39}, "sites": [["Fe", "1a", 0, 0, 0], ["Si", "1a", 0.2385, 0.3382, 0.431], ["Si", "1a", 0.3458, 0.5999, 0.8853], ["Si", "1a", 0.681, 0.7771, 0.2165], ["Si", "1a", 0.8473, 0.9715, 0.6973], ["P", "1a", 0.1568, 0.0112, 0.3092], ["P", "1a", 0.3296, 0.2194, 0.7686], ["P", "1a", 0.6341, 0.3998, 0.1177], ["P", "1a", 0.7637, 0.6423, 0.5646]], "relaxed_in": "r²SCAN", "starting_structure": "a calculated one from the Materials Project"}, "ground_state": {"method": "r²SCAN", "program": "our DFT code", "energy_above_hull_meV_per_atom": 0, "magnetic_order": "none"}, "notes_on_the_results": {"notes": ["Charges from +3 to −3 were calculated, in a supercell of 63 atoms whose images lie 9.5 Å apart. There, at one mean-value k-point, away from Γ, VASP relaxed 23 defect structures with PBEsol, and then, with r²SCAN, the best at each charge that the defect held. A relaxation stops, often at its first step in the second functional, once it is predicted to gain under 4 meV more in the first or 8 meV in the second, and that gain is counted. One that runs out of steps may have up to 50 meV left. The size correction (after Kumagai and Oba) uses a static permittivity of 16.7 to 20.0 by axis. Of three sites it is on the one that is lowest at a charge of +1, by 0.23 and 0.43 eV in PBEsol. Its other charges were started only there, and on another site its levels may differ. Of the four sites that P has, only three were calculated.", "VASP then ran HSE06 on five of the defect's structures and on the perfect cell, with the atoms held. Those are the states that were stable in r²SCAN or might become so, and the hybrid hasn't tested any other charge. The valence-band top is the perfect cell's highest level, moved by r²SCAN's step from its k-point to the true top, and the gap of 1.9 eV is HSE06's by our DFT code.", "As the Fermi level rises through the gap, the defect's charge seems to go from +1 to 0, then −1, then −2. (+1/0) lies 1.25 eV above the valence-band top and 0.62 eV below the conduction-band bottom. (0/−1) lies 1.40 eV above the valence-band top and 0.47 eV below the conduction-band bottom. (−1/−2) lies 1.79 eV above the valence-band top and 0.08 eV below the conduction-band bottom.", "Counting from the valence-band top, the study from r²SCAN's energies, in the same gap, has (+1/0) at 1.29 eV; (0/−1) at 1.45 eV; (−1/−2) at 1.73 eV.", "At a charge of +1, its 4 nearest Si (at first 2.25 to 2.31 Å away) move by up to 0.2 Å outwards and 0.3 Å inwards. At a charge of 0, with one unpaired electron and 56% of the atoms' spin on one Fe, its 4 nearest Si (at first 2.25 to 2.31 Å away) move by up to 0.1 Å outwards and 0.3 Å inwards. At a charge of −1, with two unpaired electrons and 58% of the atoms' spin on two Fe, its 4 nearest Si (at first 2.25 to 2.31 Å away) move by up to 0.4 Å inwards. At a charge of −2, with one unpaired electron and 38% of the atoms' spin on one Fe, its 4 nearest Si (at first 2.25 to 2.31 Å away) move by 0.1 to 0.4 Å inwards.", "That near the conduction-band bottom, and at so high a charge, (−1/−2) may not lie in the gap at all, given the error of the correction for the cell's size.", "The study in r²SCAN has these doubts, which the hybrid hasn't tested. A separate search, for the crystal's doping limits, found this defect lower, with a formation energy at the valence-band top of 3.78 eV at a charge of −1, 5.42 eV at −2 and 7.54 eV at −3, though perhaps on another site. So a stable charge or a level may be missing or wrong here.", "In r²SCAN another spin lay about as low at a charge of −1. The hybrid wasn't run with that spin, so such a charge may be more stable than it seems here.", "The charge 0 is stable by only 0.07 eV, which is within this method's error, so it may not be stable at all. HSE06 may make the gap of a non-magnetic compound of Fe far too wide, as it does pyrite's by over 1 eV, so levels may lie nearer one edge or both than is given."], "on_the_method": {"known_error": "This sort of defect wasn't checked systematically, but donors' levels deeper than 0.1 eV were 0.3 eV from measured ones on average, and anion vacancies' 0.5 eV."}}, "run_times": {"this_property": ["Our DFT code, r²SCAN single point (9 atoms, 75 k-points): 10 s on 4 vCPUs (Intel Xeon 6975P-C).", "Our DFT code, HSE06 single point with band energies (9 atoms, 120 k-points, bands at 8 k-points): 3.6 min on 16 vCPUs (AMD EPYC).", "Our DFT code, r²SCAN single point with band energies (9 atoms, 150 k-points, bands at 4 k-points): 14 s on 4 vCPUs (Intel Xeon 6975P-C).", "Our DFT code, r²SCAN DFPT Γ-point phonons, permittivity and Born charges with their ground state (9 atoms, 120 k-points, further k-points of its own for the field's response): 60 s on 16 vCPUs (AMD EPYC).", "pydefect, finite-size charge corrections, 29 runs: 1 to 4 s each on 4 vCPUs (AMD EPYC), summing to 52 s.", "Its runs, timed or not, include those on the perfect crystal, and the semilocal search for the defect's structures."]}}